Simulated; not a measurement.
{"formula": "Mo2SBr2", "space_group": "Cmcm", "property": "band gap", "method": {"name": "HSE06, without phonons or spin–orbit coupling, but for the values that name the coupling", "program": "dft", "known_error": "We have no test on such crystals, and in our tests on other compounds of early transition metals HSE06 was usually wider than the measured gap, mostly an edge of absorption, by 0.4 to 1.0 eV."}, "notes": ["HSE06's band edges were sought on its k-mesh, at points where the ground state's bands lie at or near their edges, and where its own levels pointed to a narrower gap. So a place that symmetry doesn't fix is usually taken from those bands, and is only rough.", "Coordinates of k are in the reciprocal axes of the conventional cell."], "values": {"band_gap_eV": 1.79, "gap_type": "direct", "valence_top_at": "near k = (0, 0.53, 0)", "conduction_bottom_at": "near k = (0, 0.53, 0)", "least_direct_gap_eV": 1.79, "band_gap_with_spin_orbit_eV": 1.79}, "measured": ["Measured: band gap 1.64 eV (single crystal, direct, freshly cleaved bulk crystal surface, p-type, scanning tunneling spectroscopy).", "Measured: band gap 1.64 eV (292 K, scanning tunnelling spectroscopy).", "Measured: band gap 1.64 eV (single crystal, 298 K, cleaved surface, p-type, scanning tunneling spectroscopy)."], "structure": {"cell": {"a": 17.407, "b": 6.619, "c": 11.976}, "sites": [["Mo", "8f", 0, 0.2451, 0.0611], ["Mo", "16h", 0.0757, 0.4155, 0.601], ["S", "4c", 0, 0.4107, 0.25], ["S", "8f", 0, 0.1165, 0.6284], ["Br", "8g", 0.1804, 0.7038, 0.25], ["Br", "16h", 0.1511, 0.2443, 0.0647]], "relaxed_in": "r²SCAN+rVV10", "starting_structure": "a calculated one from the Materials Project"}, "ground_state": {"method": "r²SCAN+rVV10", "program": "dft", "energy_above_hull_meV_per_atom": 0, "band_gap_eV": 1.2, "magnetic_order": "none"}, "notes_on_the_results": {"notes": ["The valence bands are as high at the zone-boundary point k = (0.5, 0.5, 0), to within 0.01 eV.", "Spin–orbit coupling doesn't change the gap in r²SCAN on this structure, and so is taken not to change HSE06's."]}, "run_times": {"this_property": ["HSE06 single point with band energies (30 atoms, 12 k-points, bands at 4 k-points): 38 s on 32 vCPUs (AMD EPYC).", "r²SCAN single point, 2 runs (30 atoms): 22 s (16 k-points) and 60 s (72 k-points) on 4 vCPUs (Intel Xeon).", "r²SCAN single point with band energies (30 atoms, 16 k-points, bands at 37 k-points): 36 s on 4 vCPUs (Intel Xeon 6975P-C).", "r²SCAN single point with band energies (30 atoms, 16 k-points, bands at 16 k-points): 13 s on 16 vCPUs (AMD EPYC).", "r²SCAN+SOC single point with band energies (30 atoms, 16 k-points, with a search for the band edges over many further k-points): 42 s on 16 vCPUs (AMD EPYC).", "Together these used 43 vCPU-minutes.", "Of these, the runs added for a study of the band edges with spin–orbit coupling (methods run: r²SCAN, r²SCAN+SOC) used 23 vCPU-minutes.", "A calculation may also rest on runs that weren't added for it."]}}